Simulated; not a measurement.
{"formula": "Cs2RbIrO4", "space_group": "I-4m2", "property": "relaxed structure and formation energy", "method": {"name": "r²SCAN", "program": "The DFT code, and the DFT code for spin–orbit coupling, in r²SCAN's locally collinear form", "known_error": "On oxides and halides in our tests, it missed measured formation enthalpies by 0.07 eV per atom and volumes by 1% on average. Its competing phases and elements may have used any of our builds. Put on one zero, their energies agreed within 0.13 meV per atom in nine of ten, but about one magnetic run in fifty ended in another state."}, "notes": ["A learned potential took the relaxation's first steps, and DFT finished it. No distortion of lower symmetry was looked for, except any that an order of spins or orbitals brings, so the crystal may be unstable against one.", "The values with spin–orbit coupling rest on a further run, with no atom moved and the spins started along c. All the others leave it out.", "The hull is built from a list of measured and predicted phases of these elements, in the same method. Most of those were relaxed by a learned potential and then loosely by DFT, which in a few left the potential's cell as it was.", "In our tests the cohesive energies of 22 transition metals missed by 0.4 eV per atom on average, and a compound carries its elements' errors in proportion.", "A label such as Cs1 counts that element's sites, in the structure's order.", "The formation energy is relative to bcc Cs, bcc Rb, fcc Ir and O₂ molecules.", "Our list of phases has no other structure of this formula, so none was compared.", "Its gap is called direct or indirect in the zone of the magnetic cell, which is twice as large as the crystal's primitive cell and folds its bands.", "The magnetic orders were compared without spin–orbit coupling, which is strong on Ir, and can change which is lowest.", "r²SCAN can choose the wrong magnetic order, or give one to a crystal that really has none."], "caution": "Some of these results are doubtful; see the notes after them.", "structure": {"cell": {"a": 6.779, "c": 7.638}, "sites": [["Cs", "2a", 0, 0, 0], ["Cs", "2c", 0, 0.5, 0.25], ["Rb", "2b", 0, 0, 0.5], ["Ir", "2d", 0, 0.5, 0.75], ["O", "8h", 0.3067, 0.8067, 0.25]], "relaxed_in": "r²SCAN", "before_relaxation": {"source": "a calculated one from the Alexandria database", "space_group": "I-4m2", "cell": {"a": 6.855, "c": 7.86}, "sites": [["Cs", "2a", 0, 0, 0], ["Cs", "2c", 0, 0.5, 0.25], ["Rb", "2b", 0, 0, 0.5], ["Ir", "2d", 0, 0.5, 0.75], ["O", "8h", 0.3062, 0.8062, 0.25]]}}, "values": {"formation_energy_eV_per_atom": -1.353, "energy_above_hull_meV_per_atom": 12, "cohesive_energy_eV_per_atom": 3.93, "band_gap_eV": 0.55, "gap_is_direct": false, "least_direct_gap_eV": 0.58, "density_g_per_cm3": 5.75, "volume_Å3_per_atom": 21.94, "magnetic_order": "antiferromagnetic", "kind_of_order_is_decided_in_this_method": true, "net_moment_μB_per_formula_unit": 0.0, "formation_energy_with_spin_orbit_eV_per_atom": -1.359, "band_gap_with_spin_orbit_eV": 0.5, "dimensions_of_bonding": 3, "is_polar": false, "nearest_neighbours_Å": {"Ir–O": 1.85, "Cs–O": 2.94, "Rb–O": 3.11}, "neighbours": {"Cs1": "8 O at 3.11 Å", "Cs2": "4 O at 2.94 Å [CsO₄ square]", "Rb": "8 O at 3.11 Å", "Ir": "4 O at 1.85 Å [IrO₄ square]", "O": "1 Ir at 1.85 Å, 3 Cs (1 at 2.94 and 2 at 3.11 Å) and 2 Rb at 3.11 Å"}, "shortest_distances_of_other_pairs_Å": {"Cs–Rb": 3.82, "Cs–Ir": 3.82, "Cs–Cs": 3.89, "Rb–Ir": 3.89}, "lowest_mixture_of_other_formulas": [{"formula": "Cs3IrO4", "space_group": "I4/mmm", "share_of_atoms": 0.667, "formation_energy_eV_per_atom": -1.366, "structure_is_from": "Alexandria"}, {"formula": "Rb3IrO4", "space_group": "I4/mmm", "share_of_atoms": 0.333, "formation_energy_eV_per_atom": -1.363, "structure_is_from": "Alexandria"}], "energy_above_that_mixture_meV_per_atom": 12}, "notes_on_the_results": {"notes": ["Without a U, the gap in r²SCAN of a compound with moments on an open d shell can be several times too narrow.", "The two runs' gaps are 0.52 eV with the coupling and 0.57 eV without it, and the gap that is given adds that change to the ground state's own.", "With spin–orbit coupling, Ir's spin density can point many ways within each atom, and r²SCAN has no unique form for that. The run with it takes the locally collinear form, which follows the spin's direction at each point. The gap and Ir's spin can depend strongly on that choice, and on the code. The projected form, which is the DFT code's default and takes only the spin along one axis, tends to give narrower gaps, and the multicollinear form wider ones. None is known to be the most accurate. We haven't tested this form's energies or densities of states against another code."]}, "run_times": {"relaxation_and_ground_state": ["The learned potential PET-MAD, first guess at the structure, which DFT may not use (8 atoms): 11 s on 4 vCPUs (Intel Xeon).", "r²SCAN single point, 8 runs: from 4 s (8 atoms, 5×5×5 k-mesh, light settings) to 16 s (8 atoms, 128 k-points, spin-polarised, light settings) on 4 vCPUs, summing to 86 s.", "r²SCAN single point, 2 runs (16 atoms, spin-polarised): 13 s (64 k-points, light settings) and 26 s (108 k-points) on 16 vCPUs (Intel Xeon).", "r²SCAN relaxation (8 atoms, 5×5×5 k-mesh, spin-polarised, 4 steps): 12 s on 4 vCPUs (AMD EPYC).", "r²SCAN single point with band energies, 2 runs (16 atoms, 108 k-points, spin-polarised): 34 s (bands at 27 k-points) and 37 s (bands at 125 k-points) on 16 vCPUs.", "r²SCAN single point with band energies (16 atoms, 32 k-points, bands at 12 k-points, spin-polarised): 18 s on 16 vCPUs (Intel Xeon).", "r²SCAN+SOC single point with band energies (16 atoms, 32 k-points, bands at 12 k-points, with a search for the band edges over many further k-points): 1.9 min on 16 vCPUs (Intel Xeon).", "Together these used 71 vCPU-minutes."]}}